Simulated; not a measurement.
{"formula": "Tl3Fe2S4", "space_group": "Pnma", "property": "magnetic ground state among collinear orders", "method": {"name": "r²SCAN", "program": "dft", "known_error": "On insulators without a U in our tests, it told rightly whether a magnet has a net moment or is an antiferromagnet in 124 of 135, missed measured ordered moments by 0.4 μB on average, and gave an order to 9 of 22 that really have none. Its competing phases and elements may have used any of our builds. Put on one zero, their energies agreed within 0.13 meV per atom in nine of ten, but about one magnetic run in fifty ended in another state."}, "notes": ["The moments are spins alone, and a site's is that within a sphere whose radius is about 0.4 of its atom's shortest bond.", "A label such as S1 counts that element's sites, in the structure's order.", "The values with spin–orbit coupling rest on a further run, with no atom moved and the spins started along c. All the others leave it out."], "caution": "Some of these results are doubtful; see the notes after them.", "structure": {"cell": {"a": 7.501, "b": 10.728, "c": 11.252}, "sites": [["Tl", "4c", 0.0948, 0.25, 0.2235], ["Tl", "8d", 0.0376, 0.0799, 0.8627], ["Fe", "8d", 0.0314, 0.1269, 0.5306], ["S", "4c", 0.2655, 0.25, 0.4693], ["S", "4c", 0.3747, 0.25, 0.8349], ["S", "8d", 0.1332, 0.5504, 0.6209]], "relaxed_in": "r²SCAN", "starting_structure": "a measured one from the Crystallography Open Database"}, "values": {"magnetic_order": "antiferromagnetic", "kind_of_order_is_decided_in_this_method": true, "net_moment_μB_per_formula_unit": 0.0, "site_moments_μB": {"Fe": [3.32, -3.32], "S1": [0.19, -0.19], "S2": [0.15, -0.15]}, "with_spin_orbit": {"sizes_of_spin_moments_μB": {"Fe": 3.32, "S": {"from": 0.01, "to": 0.18}}}, "without_it_on_the_same_k_points": {"sizes_of_spin_moments_μB": {"Fe": 3.32, "S": {"from": 0.01, "to": 0.19}}}, "list_of_orders": [{"order": "the ground state's order (spins opposed in none of the Fe–Fe pairs at 2.60 Å, all at 3.05 Å and none at 6.16 Å)", "energy_meV_per_magnetic_atom": -186}, {"order": "spins opposed in none of the Fe–Fe pairs at 2.60 Å, all at 3.05 Å and all at 6.16 Å", "energy_meV_per_magnetic_atom": -184}, {"order": "spins opposed in none of the Fe–Fe pairs at 2.60 Å, all at 3.05 Å and half at 6.16 Å", "energy_meV_per_magnetic_atom": -183}, {"order": "spins opposed in half of the Fe–Fe pairs at 2.60 Å, half at 3.05 Å and half at 6.16 Å", "energy_meV_per_magnetic_atom": -153}, {"order": "spins opposed in all of the Fe–Fe pairs at 2.60 Å, none at 3.05 Å and none at 6.16 Å", "energy_meV_per_magnetic_atom": -124}, {"order": "parallel spins", "energy_meV_per_magnetic_atom": 0}]}, "ground_state": {"method": "r²SCAN", "program": "dft", "energy_above_hull_meV_per_atom": 0}, "notes_on_the_results": {"notes": ["By their coarse meshes of k-points, the list's energies can be several meV off.", "Spins are parallel out to 2.64 Å, and opposed in all of the Fe–Fe pairs at 2.85 Å. The spins form (010) layers 2.7 Å apart, two up and two down.", "This is the lowest state found from 34 collinear starts. The list's distances and energies, per Fe, are from rougher runs with fewer k-points, on the structure relaxed from parallel spins. With the two compared states relaxed and with the full k-points, this state lies 226 meV per Fe below parallel spins. The list leaves out further states, from −148 up. In the list, the state at 0 is a metal.", "Without a U, the gap in r²SCAN of a compound with moments on an open d shell can be several times too narrow."]}}